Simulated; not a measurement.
{"material": "amorphous SiO₂/largely crystalline HfO₂ with an oxide layer of 75% Ac and 25% Mg", "family": "dipole layers between amorphous silica and largely crystalline hafnia", "design": {"dopant": "Mg", "codopant": "Ac", "share": 75}, "added_cations_1e14_per_cm2": {"Ac": 5.44, "Mg": 1.81}, "method": "Learned potentials made this structure. NEP89 quenched the two films, and PET-MAD relaxed them, and then, with every mass set to 25 u, melted the middle of the stack at 5000 K, held it at 3200 K for 4.5 ps, cooled it to 1400 K in 9 ps and then to 100 K, and relaxed it. r²SCAN at 500 eV (PAW, Γ point, dipole correction) then relaxed it for up to 12 steps, towards 0.12 eV/Å. Atoms tagged 0 stayed where the potentials put them, and those tagged 2 moved as one body. The undoped stacks' and crystalline oxides' values were calculated beforehand in the DFT code, with the same PAW files. A threshold shift is the vacuum step of a blank, which is the same stack with a layer of HfO₂, less this stack's.", "check_against_measurements": "This method missed its check: for six elements, differences between mean shifts were 0.32 V off, where 0.25 was allowed and predicting no change gives 0.44. That supports a large change's direction, and not its size. The other quantities are unchecked. No measured shift was compared for Ac.", "limits": "There is no silicon channel, gate metal or fixed charge, and the layer was put at the interface by hand. The potentials have no explicit long-range electrostatics. PET-MAD's energies favour large dipoles more than r²SCAN's do, so it probably exaggerates differences between layers. The slab's free faces can set its gap. The melt's height is fixed by an assumed volume for each oxide, which the added thickness mostly repeats.", "note": "This is one small glass. Its step scatters from glass to glass by 0.6 to 1.2 V, depending on the layer, so only the mean of many is a prediction. A state's shares are as the DFT code divides it among the atoms, and another division would give other shares.", "zero_of_the_shifts": "The blank only adds HfO₂ to HfO₂, which should shift nothing, yet its vacuum step lies 0.26 ± 0.05 V from that of the stack with no layer, for an unknown cause. So the zero of these shifts is unsure by about that much, and those from the blank were mostly more negative than the measured ones.", "threshold_shift_of_all_cells_V": {"mean": -0.437, "standard_error": 0.076, "cells": 127, "mean_from_the_stack_with_no_layer": -0.168}, "r2SCAN": {"vacuum_step_hafnia_less_silica_eV": -0.667, "slab_gap_eV": 4.341, "highest_filled_state_shares": {"Si": 0.03, "O": 0.95, "Hf": 0.01, "Mg": 0.0, "Ac": 0.02}, "lowest_empty_state_shares": {"Si": 0.02, "O": 0.49, "Hf": 0.44, "Mg": 0.0, "Ac": 0.05}, "threshold_shift_V": -1.425, "largest_force_left_eV_per_angstrom": 0.078, "dopants": {"Ac": {"effective_coordination_number": 6.29, "oxygen_bond_angstrom": 2.581, "share_of_its_oxygens_on_Si": 0.48, "share_of_its_oxygens_on_Hf": 0.57}, "Mg": {"effective_coordination_number": 5.07, "oxygen_bond_angstrom": 2.114, "share_of_its_oxygens_on_Si": 0.0, "share_of_its_oxygens_on_Hf": 1.0}}, "Si_O_Si_bridges": 41, "oxygens_on_one_Si": 14, "O_O_bonds": 0}, "structure_from_the_learned_potentials": {"cell_angstrom": [10.5, 10.5, 29.0], "elements": "Si O Si Si Si O O O O Si O O Si O O O O O Si O O Si O O Si Si O Si O Si O O O O Si O O Si O Si O O O Si Si O Si Si Si O Si O O O Si O O O O O O O O Si O O O O O Si O O O Hf Hf Hf Hf Hf Hf O Hf O Hf O O O O O Hf Hf O O O O Hf O O O Hf O O O O O Hf O O O O Hf Hf Hf Hf O O O O O O O O Hf O Hf O O O Hf O O O O Hf O O O O Hf O Hf O O Hf O O O Mg O O O O Ac O Ac O O Ac Ac Ac Ac O O Mg", "tags": "1111011000111011111000110010011000100100011110010011110001100100001101111212212111112121222112222111121212112122121122111121122111221122222212221111111111111111111", "positions_angstrom": [[9.735, 8.437, 11.785], [5.49, 1.916, 12.783], [5.744, 6.746, 10.825], [2.261, 7.236, 9.32], [8.864, 7.868, 6.214], [10.215, 9.998, 11.522], [2.605, 5.906, 12.554], [5.533, 2.681, 6.551], [7.373, 4.471, 5.911], [2.384, 2.802, 8.767], [3.107, 9.257, 12.874], [9.231, 3.767, 10.139], [8.288, 3.065, 15.353], [10.433, 10.126, 8.442], [4.086, 9.994, 10.318], [8.877, 1.097, 9.717], [8.951, 8.11, 10.381], [3.469, 1.879, 9.565], [7.97, 7.442, 9.273], [9.747, 3.645, 5.262], [7.304, 3.575, 8.356], [9.928, 2.061, 5.643], [8.993, 8.611, 13.205], [2.349, 9.455, 15.683], [4.35, 5.27, 8.671], [6.373, 3.944, 7.062], [2.297, 8.314, 10.512], [0.784, 9.171, 7.43], [3.167, 4.187, 8.552], [1.278, 5.96, 11.653], [1.499, 5.977, 10.03], [6.188, 0.344, 5.533], [8.029, 0.079, 7.378], [1.421, 7.861, 8.116], [0.085, 3.356, 10.884], [2.064, 2.247, 7.304], [4.922, 0.519, 7.885], [6.324, 0.772, 11.944], [10.311, 8.581, 6.293], [8.949, 4.845, 6.044], [3.718, 6.763, 8.751], [8.223, 1.438, 15.492], [0.334, 7.241, 12.069], [8.544, 4.473, 8.893], [4.645, 0.752, 9.486], [1.906, 10.106, 6.747], [2.13, 1.106, 6.17], [9.321, 0.838, 11.254], [5.07, 1.144, 6.385], [5.334, 5.141, 7.403], [3.559, 8.892, 11.368], [4.554, 7.605, 11.492], [5.976, 1.13, 10.35], [8.038, 5.857, 9.494], [7.746, 10.481, 5.772], [3.649, 1.097, 5.587], [9.071, 6.394, 5.539], [5.162, 5.302, 10.142], [6.581, 6.24, 12.109], [9.815, 1.931, 7.272], [0.899, 1.515, 5.172], [7.964, 0.946, 12.121], [9.45, 4.824, 7.601], [9.256, 0.728, 8.21], [8.181, 7.773, 7.699], [7.981, 8.925, 5.332], [0.566, 4.497, 11.93], [5.943, 9.861, 12.58], [8.751, 1.072, 5.055], [2.244, 9.642, 17.294], [6.442, 7.734, 9.74], [1.126, 3.0, 9.716], [8.447, 6.649, 15.672], [6.966, 9.194, 23.516], [8.543, 2.495, 18.72], [8.716, 6.61, 22.417], [5.214, 1.359, 22.414], [5.079, 7.599, 18.615], [5.214, 6.608, 22.418], [6.814, 6.534, 18.207], [7.138, 5.295, 19.805], [7.108, 1.058, 18.316], [1.458, 3.418, 14.802], [5.46, 9.61, 15.324], [1.713, 10.489, 23.885], [10.067, 6.223, 17.935], [10.469, 5.202, 21.938], [1.786, 6.41, 20.27], [10.465, 9.197, 23.517], [1.714, 6.609, 22.421], [10.461, 10.451, 21.932], [1.575, 9.218, 20.029], [1.374, 4.083, 19.48], [3.463, 10.446, 21.93], [10.465, 3.945, 23.518], [6.966, 2.472, 22.126], [1.712, 2.795, 23.942], [5.175, 6.13, 20.229], [9.784, 5.397, 16.163], [6.352, 9.15, 17.967], [8.703, 6.526, 20.332], [8.716, 8.046, 23.944], [3.72, 3.299, 18.743], [5.214, 10.487, 23.887], [6.939, 10.143, 19.817], [10.466, 7.727, 22.126], [5.32, 1.754, 16.521], [8.954, 4.093, 19.772], [8.713, 10.488, 23.891], [3.331, 10.087, 19.92], [8.716, 1.359, 22.416], [3.465, 9.195, 23.515], [1.824, 2.385, 18.519], [1.714, 8.049, 23.945], [5.102, 8.886, 20.147], [8.754, 9.209, 19.269], [6.967, 10.445, 21.931], [3.464, 7.721, 22.129], [1.842, 1.237, 20.257], [1.536, 3.2, 16.696], [8.265, 9.356, 16.087], [6.694, 0.122, 16.484], [10.464, 2.479, 22.124], [3.259, 5.089, 19.741], [1.058, 5.589, 15.194], [6.966, 7.722, 22.127], [8.712, 5.237, 23.888], [10.442, 10.285, 19.649], [8.636, 1.112, 20.308], [0.632, 9.653, 17.554], [5.215, 2.795, 23.941], [3.461, 5.194, 21.935], [10.463, 5.575, 19.799], [6.565, 3.629, 18.816], [6.962, 5.196, 21.933], [3.464, 2.472, 22.127], [5.213, 5.236, 23.891], [3.463, 3.943, 23.518], [8.716, 2.796, 23.944], [1.712, 1.361, 22.413], [8.554, 3.687, 16.899], [5.215, 8.046, 23.941], [6.965, 3.943, 23.516], [1.714, 5.238, 23.897], [9.718, 3.635, 14.751], [3.346, 8.676, 18.062], [5.303, 2.084, 18.633], [1.364, 1.479, 14.424], [3.878, 5.972, 18.016], [2.855, 0.564, 17.955], [4.938, 6.091, 14.743], [10.167, 10.322, 15.062], [3.477, 3.511, 14.516], [3.874, 0.669, 14.362], [6.95, 3.76, 14.749], [10.295, 2.037, 11.76], [5.207, 4.296, 12.894], [6.866, 7.93, 14.084], [2.843, 7.168, 14.538], [5.14, 4.304, 16.52], [5.166, 0.952, 20.189], [10.353, 1.583, 18.413], [8.306, 7.912, 17.623]]}, "structure_after_r2SCAN": {"cell_angstrom": [10.5, 10.5, 29.0], "elements": "Si O Si Si Si O O O O Si O O Si O O O O O Si O O Si O O Si Si O Si O Si O O O O Si O O Si O Si O O O Si Si O Si Si Si O Si O O O Si O O O O O O O O Si O O O O O Si O O O Hf Hf Hf Hf Hf Hf O Hf O Hf O O O O O Hf Hf O O O O Hf O O O Hf O O O O O Hf O O O O Hf Hf Hf Hf O O O O O O O O Hf O Hf O O O Hf O O O O Hf O O O O Hf O Hf O O Hf O O O Mg O O O O Ac O Ac O O Ac Ac Ac Ac O O Mg", "tags": "1111011000111011111000110010011000100100011110010011110001100100001101111212212111112121222112222111121212112122121122111121122111221122222212221111111111111111111", "positions_angstrom": [[9.602, 8.434, 11.78], [5.267, 1.894, 12.7], [5.714, 6.741, 10.79], [2.244, 7.208, 9.307], [8.864, 7.868, 6.214], [10.076, 10.013, 11.582], [2.536, 5.956, 12.432], [5.533, 2.681, 6.551], [7.373, 4.471, 5.911], [2.384, 2.802, 8.767], [3.008, 9.305, 12.762], [9.221, 3.767, 10.113], [7.825, 3.128, 15.142], [10.433, 10.126, 8.442], [4.056, 9.949, 10.211], [8.837, 1.095, 9.702], [8.876, 8.167, 10.335], [3.442, 1.866, 9.568], [7.922, 7.447, 9.258], [9.747, 3.645, 5.262], [7.304, 3.575, 8.356], [9.928, 2.061, 5.643], [8.828, 8.543, 13.174], [1.744, 9.549, 15.448], [4.35, 5.27, 8.671], [6.373, 3.944, 7.062], [2.27, 8.284, 10.485], [0.784, 9.171, 7.43], [3.167, 4.187, 8.552], [1.187, 5.98, 11.59], [1.411, 5.963, 9.964], [6.188, 0.344, 5.533], [8.029, 0.079, 7.378], [1.421, 7.861, 8.116], [0.06, 3.347, 10.858], [2.064, 2.247, 7.304], [4.922, 0.519, 7.885], [6.224, 0.824, 11.918], [10.311, 8.581, 6.293], [8.949, 4.845, 6.044], [3.718, 6.763, 8.751], [7.702, 1.511, 15.32], [0.228, 7.247, 11.996], [8.532, 4.486, 8.888], [4.629, 0.746, 9.474], [1.906, 10.106, 6.747], [2.13, 1.106, 6.17], [9.225, 0.868, 11.261], [5.07, 1.144, 6.385], [5.334, 5.141, 7.403], [3.537, 8.891, 11.312], [4.532, 7.606, 11.462], [5.951, 1.162, 10.301], [8.038, 5.867, 9.49], [7.746, 10.481, 5.772], [3.649, 1.097, 5.587], [9.071, 6.394, 5.539], [5.14, 5.283, 10.12], [6.535, 6.201, 12.047], [9.815, 1.931, 7.272], [0.899, 1.515, 5.172], [7.874, 1.076, 12.121], [9.45, 4.824, 7.601], [9.256, 0.728, 8.21], [8.181, 7.773, 7.699], [7.981, 8.925, 5.332], [0.521, 4.487, 11.919], [5.96, 9.832, 12.378], [8.751, 1.072, 5.055], [1.655, 9.728, 17.056], [6.38, 7.706, 9.664], [1.122, 3.007, 9.706], [8.035, 6.688, 15.513], [6.358, 9.28, 23.238], [7.976, 2.571, 18.451], [8.108, 6.696, 22.139], [4.606, 1.444, 22.136], [4.504, 7.693, 18.368], [4.606, 6.693, 22.14], [6.224, 6.594, 17.933], [6.551, 5.364, 19.53], [6.543, 1.137, 18.077], [0.985, 3.541, 14.536], [4.938, 9.647, 15.117], [1.105, 10.575, 23.607], [9.583, 6.32, 17.694], [9.861, 5.287, 21.659], [1.186, 6.499, 20.01], [9.857, 9.282, 23.238], [1.106, 6.694, 22.143], [9.853, 10.536, 21.654], [1.008, 9.323, 19.816], [0.778, 4.172, 19.223], [2.855, 10.531, 21.652], [9.857, 4.03, 23.24], [6.358, 2.557, 21.848], [1.104, 2.88, 23.664], [4.58, 6.208, 19.962], [9.38, 5.434, 15.924], [5.756, 9.244, 17.753], [8.099, 6.606, 20.056], [8.108, 8.131, 23.666], [3.132, 3.392, 18.494], [4.606, 10.572, 23.609], [6.37, 10.214, 19.543], [9.858, 7.813, 21.848], [4.759, 1.79, 16.283], [8.36, 4.172, 19.512], [8.105, 10.573, 23.613], [2.755, 10.186, 19.649], [8.108, 1.445, 22.138], [2.857, 9.28, 23.237], [1.228, 2.506, 18.221], [1.106, 8.134, 23.667], [4.506, 8.956, 19.917], [8.176, 9.286, 19.036], [6.359, 10.53, 21.653], [2.856, 7.806, 21.851], [1.231, 1.341, 19.983], [0.86, 3.424, 16.472], [7.722, 9.388, 15.888], [6.168, 0.169, 16.247], [9.856, 2.564, 21.845], [2.658, 5.186, 19.448], [0.596, 5.697, 14.892], [6.358, 7.807, 21.849], [8.104, 5.322, 23.61], [9.872, 10.374, 19.382], [8.062, 1.197, 20.05], [0.054, 9.698, 17.359], [4.607, 2.88, 23.662], [2.853, 5.279, 21.657], [9.878, 5.65, 19.536], [5.993, 3.698, 18.544], [6.354, 5.281, 21.654], [2.856, 2.557, 21.849], [4.605, 5.322, 23.612], [2.855, 4.029, 23.24], [8.108, 2.881, 23.666], [1.104, 1.446, 22.135], [8.112, 3.755, 16.68], [4.607, 8.132, 23.663], [6.357, 4.028, 23.238], [1.106, 5.323, 23.619], [9.225, 3.692, 14.484], [2.768, 8.783, 17.822], [4.712, 2.145, 18.345], [0.927, 1.594, 14.298], [3.279, 6.095, 17.75], [2.242, 0.67, 17.668], [4.595, 6.186, 14.6], [9.674, 10.402, 14.882], [3.001, 3.577, 14.334], [3.389, 0.854, 14.25], [6.486, 3.838, 14.588], [10.263, 2.031, 11.714], [4.849, 4.37, 12.76], [6.503, 7.953, 13.945], [2.491, 7.312, 14.442], [4.7, 4.428, 16.329], [4.557, 1.039, 19.922], [9.778, 1.656, 18.136], [7.846, 7.907, 17.358]]}, "run_times": ["melt and quench of 2 cells with the learned potential PET-MAD, 64 runs (163 atoms): 2,132 to 4,833 s each on 4 vCPUs (AMD EPYC, Intel Xeon).", "r²SCAN relaxation, 127 runs (163 atoms): 269 to 2,180 s each on 16 vCPUs (AMD EPYC, Intel Xeon).", "HSE06 single point, 4 runs (163 atoms): 701 to 1,604 s each on 16 vCPUs (AMD EPYC, Intel Xeon)."]}